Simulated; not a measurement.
{"formula": "Sr2AgIrO6", "space_group": "P-1", "property": "phonon spectrum", "method": {"name": "harmonic phonons by finite displacements in r²SCAN", "program": "Our DFT code for the forces and phonopy 4.13 for the interpolation, with our own scripts for the force constants and sums", "known_error": "In our tests of r²SCAN, 11 of 136 crystals with a measured structure had an imaginary mode, and in 7 crystals whose lowest mode was at 20i to 73i cm⁻¹, VASP's lay within 9 cm⁻¹ of it."}, "notes": ["The force constants are from frozen waves at 8 distinct wavevectors, on a superlattice that is at least 11 Å across.", "The zone's boundary is listed only where a wave doubles the cell.", "The dispersion's lines are in the reciprocal axes of the conventional cell, and run from Γ up to the wave that doubles the primitive cell. A point with * is interpolated, which is least sure for the lowest branches, and can make a real mode imaginary. Without the LO–TO splitting, its longitudinal modes may be too low at ζ = 0, and any interpolated point is less sure.", "A negative frequency is an imaginary one.", "Wavevectors q are in the reciprocal axes of the conventional cell.", "The values leave out spin–orbit coupling.", "The remaining notes are on the crystal's structure and ground state.", "The magnetic orders were compared without spin–orbit coupling, which is strong on Ir, and can change which is lowest.", "r²SCAN can choose the wrong magnetic order, or give one to a crystal that really has none."], "caution": "Some of these results are doubtful; see the notes after them.", "structure": {"cell": {"a": 5.815, "b": 6.119, "c": 7.799, "alpha": 86.46, "beta": 87.59, "gamma": 82.81}, "sites": [["Ag", "2i", 0.2419, 0.2532, 0.2514], ["Sr", "2i", 0.2573, 0.7398, 0.4898], ["Sr", "2i", 0.2634, 0.7755, 0.0044], ["Ir", "2i", 0.2397, 0.2516, 0.7514], ["O", "2i", 0.0615, 0.5789, 0.2557], ["O", "2i", 0.0896, 0.0024, 0.6998], ["O", "2i", 0.1742, 0.187, 0.9926], ["O", "2i", 0.3077, 0.3206, 0.5107], ["O", "2i", 0.3982, 0.4931, 0.7992], ["O", "2i", 0.4655, 0.94, 0.2383]], "relaxed_in": "r²SCAN", "starting_structure": "a calculated one from the Alexandria database"}, "values": {"has_imaginary_modes": true, "most_imaginary_frequency_cm-1": -42, "most_imaginary_at": "q = (1/2, 1/2, 0)", "highest_frequency_cm-1": 690, "optical_frequencies_at_gamma_cm-1": [51, 78, 85, 94, 95, 99, 106, 107, 107, 111, 114, 116, 128, 141, 151, 152, 156, 159, 165, 165, 173, 187, 195, 200, 223, 232, 235, 252, 252, 274, 291, 309, 322, 324, 352, 354, 361, 380, 382, 389, 400, 400, 415, 420, 424, 519, 540, 569, 570, 581, 586, 593, 606, 612, 615, 659, 676], "frequencies_at_zone_boundary_cm-1": {"q = (1/2, 1/2, 0)": [-42, 47, 57, 76, 77, 85, 89, 93, 93, 101, 103, 108, 108, 109, 114, 116, 126, 136, 141, 146, 155, 163, 173, 180, 188, 199, 212, 231, 236, 247, 248, 253, 290, 291, 302, 334, 335, 349, 351, 367, 368, 387, 392, 402, 415, 424, 432, 448, 522, 544, 565, 582, 584, 593, 593, 604, 627, 653, 660, 668], "q = (0, 1/2, 1/2)": [26, 37, 44, 60, 61, 63, 74, 78, 88, 97, 106, 111, 124, 128, 132, 141, 146, 147, 151, 152, 156, 161, 171, 174, 184, 195, 207, 229, 236, 247, 259, 262, 279, 282, 312, 320, 321, 341, 352, 357, 369, 379, 395, 403, 409, 412, 429, 448, 520, 529, 537, 558, 566, 582, 593, 601, 632, 638, 678, 688], "q = (0, 1/2, 0)": [35, 36, 53, 55, 68, 70, 87, 90, 99, 102, 104, 105, 116, 117, 122, 124, 131, 136, 152, 154, 160, 164, 180, 181, 188, 194, 205, 211, 241, 241, 249, 256, 292, 299, 313, 319, 326, 333, 348, 354, 374, 378, 393, 398, 413, 422, 434, 437, 527, 537, 547, 560, 573, 596, 600, 606, 625, 636, 674, 678], "q = (0, 0, 1/2)": [42, 44, 51, 52, 77, 81, 93, 93, 102, 103, 111, 115, 116, 118, 132, 133, 136, 139, 144, 150, 154, 156, 181, 186, 189, 194, 204, 205, 241, 241, 255, 256, 297, 299, 309, 311, 338, 340, 371, 371, 375, 381, 388, 393, 404, 406, 424, 429, 533, 534, 555, 558, 579, 586, 599, 606, 607, 617, 679, 679], "q = (1/2, 0, 0)": [42, 55, 60, 64, 64, 68, 86, 89, 94, 95, 106, 111, 111, 116, 126, 130, 136, 137, 160, 161, 163, 166, 179, 183, 196, 200, 211, 221, 238, 239, 253, 254, 293, 294, 303, 313, 343, 356, 358, 358, 376, 384, 401, 403, 407, 409, 437, 439, 527, 537, 552, 554, 573, 580, 596, 608, 633, 639, 674, 678], "q = (1/2, 0, 1/2)": [46, 51, 58, 68, 73, 76, 79, 81, 90, 94, 102, 106, 120, 124, 127, 137, 143, 150, 151, 157, 159, 170, 171, 179, 201, 208, 214, 215, 225, 249, 253, 272, 284, 286, 303, 328, 335, 346, 354, 362, 375, 378, 400, 405, 409, 422, 425, 446, 519, 527, 551, 556, 565, 572, 586, 595, 630, 643, 679, 688], "q = (1/2, 1/2, 1/2)": [50, 57, 60, 61, 69, 72, 83, 87, 93, 94, 100, 103, 107, 108, 114, 115, 140, 144, 150, 150, 160, 164, 180, 182, 199, 205, 209, 216, 243, 254, 255, 260, 290, 294, 311, 312, 338, 338, 354, 360, 371, 381, 401, 403, 409, 421, 441, 445, 529, 535, 545, 555, 583, 591, 594, 603, 633, 636, 673, 674]}, "dispersion_cm-1": {"(ζ, 0, 0)": {"ζ = 0": [0, 0, 0, 51, 78, 85, 95, 95, 99, 105, 107, 107, 111, 114, 116, 128, 141, 151, 152, 156, 159, 165, 165, 173, 187, 195, 199, 223, 232, 235, 252, 252, 274, 291, 309, 322, 324, 352, 354, 361, 380, 382, 389, 400, 400, 415, 420, 424, 519, 540, 569, 570, 581, 586, 593, 605, 612, 615, 659, 676], "ζ = 1/4*": [27, 34, 58, 67, 71, 79, 87, 88, 93, 97, 100, 102, 112, 114, 121, 139, 141, 145, 151, 156, 163, 166, 179, 184, 185, 198, 202, 225, 233, 243, 248, 253, 289, 293, 303, 316, 337, 341, 359, 365, 379, 383, 395, 398, 403, 410, 428, 436, 519, 542, 560, 569, 573, 579, 595, 608, 617, 628, 667, 679], "ζ = 1/2": [42, 55, 60, 64, 64, 68, 86, 89, 94, 95, 106, 111, 111, 116, 126, 130, 136, 137, 160, 161, 163, 166, 179, 183, 196, 200, 211, 221, 238, 239, 253, 254, 293, 294, 303, 313, 343, 356, 358, 358, 376, 384, 401, 403, 407, 409, 437, 439, 527, 537, 552, 554, 573, 580, 596, 608, 633, 639, 674, 678]}, "(0, ζ, 0)": {"ζ = 0": [0, 0, 0, 51, 78, 85, 95, 95, 99, 105, 107, 107, 111, 114, 116, 128, 141, 151, 152, 156, 159, 165, 165, 173, 187, 195, 199, 223, 232, 235, 252, 252, 274, 291, 309, 322, 324, 352, 354, 361, 380, 382, 389, 400, 400, 415, 420, 424, 519, 540, 569, 570, 581, 586, 593, 605, 612, 615, 659, 676], "ζ = 1/4*": [20, 33, 46, 64, 66, 80, 89, 90, 95, 98, 103, 106, 107, 111, 123, 132, 143, 145, 149, 154, 160, 164, 173, 180, 183, 190, 201, 225, 236, 239, 250, 253, 285, 293, 312, 318, 325, 344, 354, 360, 370, 384, 388, 399, 408, 415, 428, 433, 520, 539, 561, 564, 577, 596, 598, 608, 610, 625, 665, 678], "ζ = 1/2": [35, 36, 53, 55, 68, 70, 87, 90, 99, 102, 104, 105, 116, 117, 122, 124, 131, 136, 152, 154, 160, 164, 180, 181, 188, 194, 205, 211, 241, 241, 249, 256, 292, 299, 313, 319, 326, 333, 348, 354, 374, 378, 393, 398, 413, 422, 434, 437, 527, 537, 547, 560, 573, 596, 600, 606, 625, 636, 674, 678]}, "(0, 0, ζ)": {"ζ = 0": [0, 0, 0, 51, 78, 85, 95, 95, 99, 105, 107, 107, 111, 114, 116, 128, 141, 151, 152, 156, 159, 165, 165, 173, 187, 195, 199, 223, 232, 235, 252, 252, 274, 291, 309, 322, 324, 352, 354, 361, 380, 382, 389, 400, 400, 415, 420, 424, 519, 540, 569, 570, 581, 586, 593, 605, 612, 615, 659, 676], "ζ = 1/4*": [23, 26, 50, 54, 72, 80, 90, 94, 102, 106, 109, 111, 112, 114, 124, 128, 141, 147, 150, 154, 156, 160, 173, 178, 186, 197, 198, 221, 231, 244, 252, 252, 285, 295, 311, 318, 328, 347, 361, 364, 380, 382, 388, 396, 403, 410, 422, 427, 521, 540, 561, 571, 579, 588, 596, 599, 610, 617, 669, 678], "ζ = 1/2": [42, 44, 51, 52, 77, 81, 93, 93, 102, 103, 111, 115, 116, 118, 132, 133, 136, 139, 144, 150, 154, 156, 181, 186, 189, 194, 204, 205, 241, 241, 255, 256, 297, 299, 309, 311, 338, 340, 371, 371, 375, 381, 388, 393, 404, 406, 424, 429, 533, 534, 555, 558, 579, 586, 599, 606, 607, 617, 679, 679]}}, "density_of_states": {"bin_width_cm-1": 40, "percent_of_modes": [2, 8, 14, 11, 9, 5, 5, 6, 6, 7, 7, 1, 0, 5, 6, 5, 3, 1], "percent_imaginary": 0.2}, "mean_frequency_cm-1": null, "zero_point_energy_meV_per_atom": null, "vibrational_entropy_J_per_K_mol_atoms": null, "isochoric_heat_capacity_J_per_K_mol_atoms": null}, "ground_state": {"method": "r²SCAN", "program": "our DFT code", "energy_above_hull_meV_per_atom": 28, "magnetic_order": "antiferromagnetic", "kind_of_order_is_decided_in_this_method": false}, "notes_on_the_results": {"notes": ["No Born charges could be had, so the LO–TO splitting is left out near Γ, and the top of each band of modes may be too low. So may the highest frequency, and any gap between the bands may be too wide or not be real.", "There are imaginary modes at 1 of the 8 wavevectors that were calculated. The lowest calculated mode is 42i cm⁻¹ at q = (1/2, 1/2, 0). It has 64% of its kinetic energy on Sr and 36% on O. O moves furthest. So the crystal would distort at 0 K, unless zero-point motion prevents it. Heat can make such a structure stable, which harmonic phonons can't show.", "The sums over the modes don't count as values, since they need every mode to be real. With every imaginary mode, which is 0.2% of all, taken as a real one of the same size, the sums over the zone give a mean frequency of 291 cm⁻¹, a zero-point energy of 54.1 meV per atom, and at 298 K an entropy of 25.4 and a heat capacity of 20.5 J/(K·mol of atoms). The lowest gap in the spectrum runs from 455 to 516 cm⁻¹.", "The forces are those of its calculated antiferromagnetic order at 0 K.", "The remaining notes are on the crystal's structure and ground state.", "The crystal's relaxation began in space group R3 with 10 atoms in the primitive cell, and didn't keep that symmetry.", "The magnetic order is undecided, since the states that were compared may fill their orbitals differently.", "Against the structure on which the magnetic orders were first compared, the lowest one's relaxation strains the crystal by up to 9.5% and shifts atoms by up to 0.47 Å.", "Without a U, the gap in r²SCAN of a compound with moments on an open d shell can be several times too narrow."]}, "run_times": {"this_property": ["Our DFT code, r²SCAN single point, 271 runs (spin-polarised): from 60 s (40 atoms, 96 k-points) to 3.5 min (80 atoms, 48 k-points) on 16 vCPUs (AMD EPYC), summing to 9.8 h.", "Our DFT code, PBEsol+U single point, 7 runs (40 atoms, spin-polarised): from 11 s (16 k-points) to 79 s (180 k-points) on 16 vCPUs (AMD EPYC), summing to 2.9 min.", "Our DFT code, PBEsol+U search for the lowest filling of the orbitals (40 atoms, 6 k-points, spin-polarised, light settings): 20 s on 4 vCPUs (AMD EPYC).", "Our DFT code, PBEsol+U relaxation, 2 runs (40 atoms, spin-polarised): 43 s (36 k-points, 9 steps) and 57 s (84 k-points, 2 steps) on 16 vCPUs (AMD EPYC).", "Our DFT code, PBEsol+U single point with band energies, 2 runs (40 atoms, 180 k-points, spin-polarised): 1.9 min (bands at 37 k-points) and 3.8 min (bands at 252 k-points) on 16 vCPUs (AMD EPYC).", "phonopy, phonon spectrum and thermal properties from given force constants (20 atoms): 2 s on 4 vCPUs (AMD EPYC).", "phonopy, phonon density of states from given force constants (20 atoms): 1 s on 4 vCPUs (AMD EPYC).", "phonopy, phonon dispersion from given force constants (20 atoms): 1 s on 4 vCPUs (AMD EPYC).", "Together these used 159 vCPU-hours."]}}